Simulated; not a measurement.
{"formula": "Sr5Ca3Te8", "space_group": "R-3m", "property": "effective masses", "method": {"name": "r²SCAN+rVV10 without spin–orbit coupling or phonons, as the bare bands' conductivity masses, averaged over each edge's carriers at 300 K", "program": "The DFT code and BoltzTraP2 26.3.1", "known_error": "In our tests against HSE06 with spin–orbit coupling, r²SCAN's mean masses were 8% off for the electrons of 12 semiconductors and 13% off for the holes of nine, which were mostly too light."}, "notes": ["The distance to the next band is the least at one k-point, among the states within 0.1 eV of the edge.", "Spin–orbit coupling on its heavy atoms can change the masses markedly.", "The remaining notes are on the crystal's structure and ground state.", "The gap in r²SCAN+rVV10 is typically 20 to 30% too narrow, by our tests.", "With spin–orbit coupling a gap in r²SCAN+rVV10 is usually too narrow, so it needn't be nearer the real one than the gap without."], "structure": {"cell": {"a": 9.26, "c": 22.692}, "sites": [["Sr", "3a", 0, 0, 0], ["Sr", "3b", 0, 0, 0.5], ["Sr", "9d", 0.5, 0, 0.5], ["Ca", "9e", 0.5, 0, 0], ["Te", "6c", 0, 0, 0.2542], ["Te", "18h", 0.1638, 0.8362, 0.5862]], "relaxed_in": "r²SCAN+rVV10", "starting_structure": "a calculated one from the Alexandria database"}, "values": {"electron_mass_mₑ": 0.39, "electron_density_of_states_mass_mₑ": 0.74, "effective_density_of_conduction_states_at_300_K_per_cm3": 1.6e+19, "conduction_bottom_at": "Γ", "distance_to_the_next_conduction_band_eV": 0.01, "hole_mass_mₑ": 0.64, "hole_density_of_states_mass_mₑ": 1.1, "effective_density_of_valence_states_at_300_K_per_cm3": 2.9e+19, "valence_top_at": "Γ", "distance_to_the_next_valence_band_eV": 0.0}, "ground_state": {"method": "r²SCAN+rVV10", "program": "dft", "energy_above_hull_meV_per_atom": 9, "magnetic_order": "none"}, "run_times": {"this_property": ["r²SCAN+rVV10 single point with band energies, 6 runs (16 atoms, 16 k-points): from 11 s (bands at 16 k-points) to 70 s (bands at 320 k-points) on 16 vCPUs (AMD EPYC), summing to 3.1 min.", "BoltzTraP2, band interpolation and Boltzmann transport (16 atoms, 6 bands, 438 irreducible k-points): 6 s on 4 vCPUs (Intel Xeon).", "Together these used 49 vCPU-minutes."]}}